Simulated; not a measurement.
{"formula": "HfFeB2", "space_group": "Pnma", "property": "relaxed structure and formation energy", "method": {"name": "r²SCAN", "program": "dft", "known_error": "On magnetic metals in our tests, it missed measured formation enthalpies by 0.08 eV per atom and volumes by 2% on average. Its competing phases and elements may have used any of our builds. Put on one zero, their energies agreed within 0.13 meV per atom in nine of ten, but about one magnetic run in fifty ended in another state."}, "notes": ["A learned potential took the relaxation's first steps, and DFT finished it. No distortion of lower symmetry was looked for, except any that an order of spins or orbitals brings, so the crystal may be unstable against one.", "The values with spin–orbit coupling rest on a further run, with no atom moved and the spins started along c. All the others leave it out.", "The hull is built from a list of measured and predicted phases of these elements, in the same method. Most of those were relaxed by a learned potential and then loosely by DFT, which in a few left the potential's cell as it was.", "In our tests the cohesive energies of 22 transition metals missed by 0.4 eV per atom on average, and a compound carries its elements' errors in proportion.", "The states at the Fermi level are averaged over about 0.1 eV.", "A label such as B1 counts that element's sites, in the structure's order.", "The formation energy is relative to hcp Hf, ferromagnetic bcc Fe and α-rhombohedral B.", "Our list of phases has no other structure of this formula, so none was compared.", "r²SCAN puts the magnetic metals Cr, Fe and Co too low in energy beside many of their compounds, so one that has been made can seem unstable, most of all where that element is among its competing phases. In our tests, the formation energies of CoSb, Co₂P, Zr₂Co, HfCo₂, FeGe, FeSi and Cr₃Si lay about 0.1 to 0.2 eV per atom above measured ones, but those of Pt's alloys with Cr or Fe (CrPt₃, FePt, FePt₃ and Fe₃Pt) lay about as far below.", "r²SCAN can give a metal moments that are too large, or that the real one lacks, and can choose the wrong order."], "structure": {"cell": {"a": 5.606, "b": 3.283, "c": 9.04}, "sites": [["Hf", "4c", 0.1252, 0.25, 0.1374], ["Fe", "4c", 0.1253, 0.25, 0.4427], ["B", "4c", 0.0315, 0.25, 0.6744], ["B", "4c", 0.2124, 0.25, 0.8356]], "relaxed_in": "r²SCAN", "before_relaxation": {"source": "a calculated one from the Alexandria database", "space_group": "Pnma", "cell": {"a": 5.494, "b": 3.405, "c": 8.824}, "sites": [["Hf", "4c", 0.1221, 0.25, 0.1375], ["Fe", "4c", 0.1286, 0.25, 0.4374], ["B", "4c", 0.0278, 0.25, 0.6653], ["B", "4c", 0.2074, 0.25, 0.8422]]}}, "values": {"formation_energy_eV_per_atom": -0.643, "energy_above_hull_meV_per_atom": 159, "cohesive_energy_eV_per_atom": 6.5, "band_gap_eV": 0.0, "states_at_fermi_level_per_eV_per_atom": 0.3, "unenhanced_sommerfeld_coefficient_mJ_per_K2_per_mol_of_atoms": 0.7, "density_g_per_cm3": 10.22, "volume_Å3_per_atom": 10.4, "magnetic_order": "ferromagnetic", "kind_of_order_is_decided_in_this_method": true, "net_moment_μB_per_formula_unit": 1.78, "formation_energy_with_spin_orbit_eV_per_atom": -0.644, "band_gap_with_spin_orbit_eV": 0.0, "states_at_fermi_level_with_spin_orbit_per_eV_per_atom": 0.29, "dimensions_of_bonding": 3, "is_polar": false, "nearest_neighbours_Å": {"B–B": 1.77, "Fe–B": 2.11, "Hf–B": 2.52}, "neighbours": {"Hf": "9 B at 2.52 to 2.77 Å, 5 Fe at 2.76 to 2.90 Å and 6 Hf (2 at 3.28, 2 at 3.29 and 2 at 3.46 Å)", "Fe": "5 B (2 at 2.11, 2 at 2.14 and 1 at 2.16 Å), 2 Fe at 2.40 Å and 5 Hf at 2.76 to 2.90 Å", "B1": "2 B at 1.77 and 1.79 Å (128° apart), 3 Fe (2 at 2.14 and 1 at 2.16 Å) and 4 Hf (2 at 2.52 and 2 at 2.55 Å)", "B2": "2 B at 1.77 and 1.79 Å (122° apart), 2 Fe at 2.11 Å and 5 Hf (2 at 2.52, 2 at 2.59 and 1 at 2.77 Å)"}, "lowest_mixture_of_other_formulas": [{"formula": "HfB2", "space_group": "P6/mmm", "share_of_atoms": 0.75, "formation_energy_eV_per_atom": -1.07, "structure_is_from": "the Materials Project"}, {"formula": "Fe", "share_of_atoms": 0.25}], "energy_above_that_mixture_meV_per_atom": 159}, "notes_on_the_results": {"notes": ["Its electrons could fill whole bands, but these overlap the next by at least 1.01 eV."]}, "run_times": {"relaxation_and_ground_state": ["The learned potential PET-OMat, first guess at the structure, which DFT may not use (16 atoms): 8 s on 4 vCPUs (Intel Xeon).", "r²SCAN single point, 2 runs (16 atoms): 19 s (192 k-points, light settings) and 32 s (60 k-points, spin-polarised) on 4 vCPUs (Intel Xeon).", "r²SCAN single point, 22 runs (spin-polarised): from 10 s (16 atoms, 180 k-points, light settings) to 72 s (16 atoms, 528 k-points) on 16 vCPUs (Intel Xeon), summing to 11 min.", "r²SCAN relaxation, 5 runs (16 atoms, 240 k-points): from 12 s (7 steps) to 76 s (spin-polarised, 9 steps) on 16 vCPUs, summing to 3.6 min.", "r²SCAN single point with band energies (16 atoms, 528 k-points, bands at 255 k-points, spin-polarised): 58 s on 16 vCPUs (Intel Xeon).", "r²SCAN single point with density of states (16 atoms, 162 k-points, 1,296-point k-mesh for the density of states, spin-polarised): 25 s on 16 vCPUs (Intel Xeon).", "r²SCAN+SOC single point with density of states (16 atoms, 162 k-points, 1,296-point k-mesh for the density of states): 2.5 min on 16 vCPUs (Intel Xeon).", "Together these used 5.1 vCPU-hours."]}}